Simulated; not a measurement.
{"formula": "Bi2S3", "space_group": "Pnma", "property": "point defect", "of": {"defect": "F on S's site", "site": ["S", "4c", 0.2141, 0.25, 0.3067]}, "method": {"name": "r²SCAN+rVV10 supercell at one k-point, searched from several starting structures in PBEsol, corrected for its size, and set against HSE06's band edges", "program": "VASP 6.6.1, with our DFT code for the band edges and the permittivity, and pydefect 0.10.1 for the correction", "known_error": "Twenty donors' levels were 0.15 eV from measured ones on average, but the seven deeper than 0.1 eV were 0.4 off and the worst 1.4; formation energies were 0.5 eV off for Schottky and Frenkel pairs, nearly all in halides, and a like calculation of neutral oxygen vacancies was 0.8 eV off."}, "notes": ["The remaining notes are on the crystal's structure and ground state.", "Without spin–orbit coupling, the gap in r²SCAN+rVV10 of a compound of Pb, Bi or Po can be far wider than the real one, as it is in PbTe and Bi₂Te₃.", "With spin–orbit coupling a gap in r²SCAN+rVV10 is usually too narrow, so it needn't be nearer the real one than the gap without."], "caution": "Some of these results are doubtful; see the notes after them.", "values": {"host_band_gap_eV": 1.99, "stable_charges": [1, -1], "further_charges_may_be_stable": true, "transition_levels": [{"charges": "+1/-1", "above_valence_band_eV": 1.9, "below_conduction_band_eV": 0.08}], "formation_energy_with_fermi_level_at_valence_band_top_eV": {"+1": -0.99, "-1": 2.81}, "formation_energy_with_fermi_level_in_mid_gap_eV": 0.0, "growth_for_these_energies": {"favours_the_defect": "most", "chemical_potentials_from_elements_at_0_K_eV": {"F": -3.56, "S": -0.76}, "in_equilibrium_with": ["elemental Bi", "solid BiF₃ from the Materials Project"]}}, "structure": {"cell": {"a": 11.361, "b": 3.987, "c": 11.076}, "sites": [["Bi", "4c", 0.0133, 0.25, 0.1743], ["Bi", "4c", 0.3393, 0.25, 0.9672], ["S", "4c", 0.0491, 0.25, 0.6286], ["S", "4c", 0.2141, 0.25, 0.3067], ["S", "4c", 0.3784, 0.25, 0.5572]], "relaxed_in": "r²SCAN+rVV10", "starting_structure": "a measured one from the Crystallography Open Database"}, "ground_state": {"method": "r²SCAN+rVV10", "program": "our DFT code", "energy_above_hull_meV_per_atom": 0, "magnetic_order": "none"}, "notes_on_the_results": {"notes": ["Charges from +1 to −1 were calculated, in a supercell of 60 atoms whose images lie 11.1 Å apart. There, at one mean-value k-point, away from Γ, VASP relaxed twelve defect structures with PBEsol, and then, with r²SCAN+rVV10, the best at each charge that the defect held. A relaxation stops, often at its first step in the second functional, once it is predicted to gain under 4 meV more in the first or 8 meV in the second, and that gain is counted. One that runs out of steps may have up to 50 meV left. The size correction (after Kumagai and Oba) uses a static permittivity of 19 to 95 by axis. Of three sites it is on the one that is lowest at a charge of +1, by 0.01 and 0.26 eV in PBEsol. Its other charges were started only there, and on another site its levels may differ.", "Aligned by the mean electrostatic potential, HSE06's valence-band top lies 0.29 eV below r²SCAN+rVV10's, and its conduction-band bottom 0.09 eV above r²SCAN+rVV10's, whose gap is 1.60 eV with the supercell's settings. These values leave out spin–orbit coupling, which narrows the ground state's gap by 0.47 eV. Unless it is said below, a deep level stays put while those edges move, so its depth changes by that edge's shift.", "The level (+1/−1) takes more than one electron at once, but there the charge 0 lies 0.08 eV higher by a hydrogen-like estimate, so near that a negative U isn't shown.", "At a charge of +1, it has 3 Bi at 2.43 to 2.72 Å, where S had 3 Bi at 2.71 to 2.74 Å, and lies 0.7 Å off the site. At a charge of −1, it has 2 Bi at 2.24 to 2.69 Å, where S had 3 Bi at 2.71 to 2.74 Å, and lies 1.4 Å off the site.", "F₂ is taken as no richer than at 1000 K and 1 bar, and all else is at 0 K. With the Fermi level less than 0.99 eV above the valence-band top its energy is below zero, so it would form until it had pushed the Fermi level back.", "The level (+1/−1) lies so near the conduction-band bottom that the charge −1 may not be stable. Only the nearest neighbours are listed, so longer bonds may be left out.", "The remaining notes are on the crystal's structure and ground state.", "Only estimates put some other structures of this formula higher, so one may still be lower. They rest partly on a stored DFT result in ABINIT's r²SCAN, shifted by a fit to the scale of our DFT code's r²SCAN+rVV10, and partly on a structure that a learned potential relaxed, and DFT didn't."]}, "run_times": {"this_property": ["Our DFT code, r²SCAN single point, 2 runs (20 atoms): 8 s (20 k-points) and 15 s (90 k-points) on 4 vCPUs (AMD EPYC).", "Our DFT code, r²SCAN single point with band energies, 3 runs (20 atoms, 20 k-points): from 5 s (bands at 22 k-points) to 7 s (bands at 44 k-points) on 16 vCPUs (AMD EPYC), summing to 19 s.", "Our DFT code, r²SCAN single point with band energies, 3 runs (20 atoms): from 9 s (20 k-points, bands at 10 k-points) to 18 s (48 k-points, bands at 4 k-points) on 4 vCPUs (AMD EPYC), summing to 36 s.", "Our DFT code, HSE06 single point with band energies (20 atoms, 24 k-points, bands at 5 k-points): 73 s on 32 vCPUs (AMD EPYC).", "Our DFT code, r²SCAN DFPT Γ-point phonons, permittivity and Born charges with their ground state (20 atoms, 32 k-points, 108-point k-mesh for the density and further k-points of its own for the field's response): 1.8 min on 16 vCPUs (AMD EPYC).", "pydefect, finite-size charge corrections, 11 runs: 2 to 3 s each on 4 vCPUs (Intel Xeon), summing to 26 s.", "Its runs, timed or not, include those on the perfect crystal, and any on an element, but not those behind its hull of competing phases."]}}